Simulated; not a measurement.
{"formula": "Pt2Ga3", "space_group": "P-3m1", "property": "surface energy and work function", "of": {"face": "(1 0 -1 0)", "terminations": ["PtGa, with PtGa at 1.23 Å beneath it as cut", "Ga, with PtGa at 1.22 Å beneath it as cut"]}, "method": {"name": "r²SCAN on a slab", "program": "dft", "known_error": "In our r²SCAN tests, work functions were 0.2 eV too low on average and up to 0.7 (37 faces of 16 crystals), and five elements' mean surface energies within 21% of measurement; compounds' are untested."}, "notes": ["The surface stress is rough: in our test on one face of a metal, it went from 0.8 to 1.9 N/m with the mesh and the thickness.", "The cut breaks 22.5 Pt–Ga (2.60 to 2.65 Å), 18.0 Ga–Ga (2.87 to 3.08 Å) and 4.5 Pt–Pt (3.00 Å) bonds per nm², for the two new faces together.", "The slab's two sides differ, so its energy and stress are their means, and any pair of numbers is in the order of the terminations.", "The slab is bare and stoichiometric. A learned potential (PET-OMat) chose its cut and starting positions, from which r²SCAN relaxed it, with its middle held. A reconstruction may have been missed, and no other thickness was tried.", "The values leave out spin–orbit coupling."], "values": {"mean_surface_energy_J_per_m2": 1.11, "work_function_eV": [4.62, 4.18], "mean_tensile_surface_stress_averaged_over_directions_N_per_m": 1.5, "outer_atoms_move_out_from_slab_middle_A": [{"Pt": -0.21, "Ga": -0.16}, {"Ga": 0.08}]}, "structure": {"cell": {"a": 4.243, "c": 5.246}, "sites": [["Pt", "2d", "1/3", "2/3", 0.1654], ["Ga", "1a", 0, 0, 0], ["Ga", "2d", "1/3", "2/3", 0.6431]], "relaxed_in": "r²SCAN", "starting_structure": "a measured one from the Crystallography Open Database", "slab": {"atoms": 20, "thickness_A": 14.7, "surface_cell": {"a": 4.24, "b": 5.25, "gamma": 90.0}}}, "ground_state": {"method": "r²SCAN", "program": "dft", "energy_above_hull_meV_per_atom": 20, "magnetic_order": "none"}, "notes_on_the_results": {"notes": ["Another cut of this face gives 1.09 J/m²."]}, "run_times": {"this_property": ["The learned potential PET-OMat, first guess at the structure, which DFT may not use (5 atoms): 8 s on 4 vCPUs (AMD EPYC).", "The learned potential PET-OMat, screening and relaxations of candidate slabs, 3 runs (at most 112 atoms): from 22 s (1 face) to 2.4 min (12 faces) on 16 vCPUs (Intel Xeon), summing to 3.4 min.", "r²SCAN relaxation in a fixed cell, 4 runs (cell with vacuum): from 8 s (15 atoms, 81 k-points, 5 steps) to 56 s (40 atoms, 36 k-points, 6 steps) on 16 vCPUs (AMD EPYC), summing to 2.3 min.", "r²SCAN single point, 4 runs: from 42 s (10 atoms, 1,458 k-points) to 54 s (40 atoms, 81 k-points, cell with vacuum) on 16 vCPUs (AMD EPYC), summing to 3.1 min.", "r²SCAN single point, 4 runs: from 15 s (5 atoms, 13×13×13 k-mesh) to 1.8 min (5 atoms, 3,718 k-points) on 4 vCPUs (AMD EPYC), summing to 3.5 min.", "Together these used 2.6 vCPU-hours.", "These runs were for 4 cuts of its faces together."]}}